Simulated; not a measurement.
{"formula": "NaLi3Rh2O6", "space_group": "C2/m", "property": "electric field gradients and quadrupole couplings", "method": {"name": "r²SCAN", "program": "dft", "known_error": "In our tests on 74 crystals, none a known magnet or with a U, 83 quadrupole couplings lay typically 10% from the measured ones, but small ones can be far off, and in four salts with nearly degenerate d orbitals Fe's Mössbauer splittings were mostly 1.6 to 3 times too large."}, "notes": ["The gradients are for atoms at rest. Vzz is the tensor's principal value of largest size. A coupling is the size of eQVzz/h, for the isotope's tabulated quadrupole moment Q (Stone, IAEA, INDC(NDS)-0833, 2021). A site's number counts its element's sites in the structure's order.", "The gradients are those of the magnetic state, whose order, uneven filling of the orbitals or slight distortion can give a site a gradient or an asymmetry that the structure's symmetry forbids. Where it makes a site's atoms differ, the largest is given. An NQR line leaves out the hyperfine field of that order, which would split it.", "The remaining notes are on the crystal's structure and ground state.", "Without a U, r²SCAN can turn an insulating oxide or halide with moments into a metal.", "r²SCAN can give a metal moments that are too large, or that the real one lacks, and can choose the wrong order."], "caution": "The crystal's structure or ground state is in some doubt; see the notes after the results.", "structure": {"cell": {"a": 5.209, "b": 8.927, "c": 5.25, "beta": 110.79}, "sites": [["Na", "2a", 0, 0, 0], ["Li", "2d", 0, 0.5, 0.5], ["Li", "4g", 0, 0.3415, 0], ["Rh", "4h", 0, 0.1677, 0.5], ["O", "4i", 0.2468, 0, 0.7198], ["O", "8j", 0.2462, 0.1827, 0.2755]], "relaxed_in": "r²SCAN", "starting_structure": "a calculated one, made by putting other elements into a structure from the Materials Project or the Crystallography Open Database and relaxing it with the learned potential PET-OMat"}, "values": {"sites": {"Na": {"Vzz_1e21_V_per_m2": -0.53, "asymmetry": 0.71, "Vzz_axis": "towards a neighbouring O", "isotope": "23Na", "quadrupole_coupling_size_MHz": 1.34, "highest_NQR_line_MHz": 0.727}, "Li1": {"Vzz_1e21_V_per_m2": -0.17, "asymmetry": 0.18, "isotope": "7Li", "quadrupole_coupling_size_MHz": 0.164, "highest_NQR_line_MHz": 0.083}, "Li2": {"Vzz_1e21_V_per_m2": 0.11, "asymmetry": 0.02, "isotope": "7Li", "quadrupole_coupling_size_MHz": 0.111, "highest_NQR_line_MHz": 0.055}, "Rh": {"Vzz_1e21_V_per_m2": -10.9, "asymmetry": 0.28}, "O1": {"Vzz_1e21_V_per_m2": -10.7, "asymmetry": 0.14, "isotope": "17O", "quadrupole_coupling_size_MHz": 6.64, "highest_NQR_line_MHz": 1.98}, "O2": {"Vzz_1e21_V_per_m2": -6.21, "asymmetry": 0.78, "isotope": "17O", "quadrupole_coupling_size_MHz": 3.84, "highest_NQR_line_MHz": 1.05}}}, "ground_state": {"method": "r²SCAN", "program": "dft", "energy_above_hull_meV_per_atom": 16, "magnetic_order": "ferromagnetic", "kind_of_order_is_decided_in_this_method": false}, "notes_on_the_results": {"notes": ["At Li1, Li2, Rh, O1 and O2, a coarser mesh of k-points may change the gradient by up to a quarter, or by 0.04 × 10²¹ V/m² where it is small.", "The remaining notes are on the crystal's structure and ground state.", "The magnetic order is undecided, since the lowest states are too close to rank with confidence.", "The ground state leaves out spin–orbit coupling, which is strong on Rh, and can change or remove the moments, and with them the order and any gap."]}, "run_times": {"this_property": ["r²SCAN single point with electric field gradients, 2 runs (12 atoms, spin-polarised): 37 s (768 k-points) and 87 s (12×12×12 k-mesh) on 16 vCPUs (Intel Xeon)."]}}